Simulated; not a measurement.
{"step": "Co(CH2CHCH2)(CO)3* → Co(CH2CHCH2)(CO)2* + CO*", "covered_by": "H*, 24 in the cell, or 15.4 a nm²", "face": "CoSi(100)", "about": "Part of a network of reactions for the thermal atomic layer deposition of CoSi on itself. The slab was cut from the crystal at rev-vdW-DF2's lattice (a = 4.419 Å), and is 7.5 Å thick, with its lowest 50% of atoms held and Co and Si outermost. In rev-vdW-DF2 it had the lowest surface energy, by only 1 to 3%, of 29 endings of 6 low-index faces that aren't polar, each in its smallest cell, at chemical potentials midway between those of the film's equilibria with its two neighbouring solids. In rev-vdW-DF2's tests of this slab with Cl, CO and an adatom, a finer k-mesh than the energies' moved an energy of adsorption by up to 0.008 eV (0.5%), a wider cell (where the site was the same) by 0.005 eV (0.3%), and more held layers by 0.01 eV (0.7%), where the percentages are of those energies' mean size. The clean slab has no moment in rev-vdW-DF2, but r²SCAN+rVV10 has a magnetic state that is 20 meV an atom lower, which isn't used.", "method": "Plane-wave PAW DFT in our DFT code. rev-vdW-DF2 made the structures and vibrations, from starts that learned potentials proposed, and r²SCAN+rVV10, optB88-vdW and RPBE are single points on those structures. optB88-vdW is close kin to rev-vdW-DF2, so their agreement shows little. RPBE has no dispersion, so it binds large fragments too weakly, to the slab and to each other. A star marks what is adsorbed. Energies are electronic, with no zero-point energy unless they say so. PET-MAD ran with D3 dispersion. The slab is Co64Si64, with its lowest 64 atoms held, in a cell of 1.56 nm² by 25 Å, with a dipole correction. Its k-mesh is 2×2 shifted for structures and 2×2 shifted for energies, which are extrapolated from a Gaussian smearing of 0.2 eV. Each energy had a search for lower electronic states. rev-vdW-DF2's also tested for a magnet, and the other methods have spin only where it found one. In a bond or a structure the slab's atoms are marked (s) and the layer's (l), and z is from the slab's highest atom under the layer alone. Atoms count as bonded within 1.22 times the sum of their covalent radii plus 0.1 Å, and hollows of different stacking aren't told apart. Wavenumbers are with the slab held still, so by the reduced mass the stretch of a bond to one of its atoms is too low, by up to about half where that atom is much the lighter. The layer is held still too, so the stretch of a heavy atom's bond to one of its light atoms can be several times too low. The layer's copies are spectators, and whatever the equation names is added to them. Every structure has that same count, which stay whole on the slab but are arranged anew, and its energy is taken against the layer alone, as its own search arranged it, which needn't be the lowest way. What is added can squeeze the spectators into the rest of a small cell, which can cost more than on a wide face at this coverage. Only a metal atom that is added, bare or in a complex, may bond to spectators, and not if one of its ligands is their like. Any other bond to one counts as another species, and so as another step. Whether such a layer would form, or last at a process's temperature, isn't tested here. Each reactant and product is at its lowest found, in a cell of its own with the whole layer. But Co(CH2CHCH2)(CO)3* was sought by landing the free molecule, so a lower form may lie behind a barrier. A path may pass through such a form, and the values still count from the given one.", "the_layer_alone_in_rev-vdW-DF2": {"copies_by_their_bonds": {"H to 1 Co and 1 Si": 24}}, "search": "The learned potential PET-MAD began 18 scans and 40 guesses with the bonds half made, tried tops in 64 further arrangements of the spectators, and refined the lowest. DFT tried 3 of its lowest paths, and a lower one may exist. Moves between sites, of the spectators too, are taken to be faster than the step.", "known_errors": ["Against 15 barriers of small molecules on Ru, Rh, Ir and NiAl, derived from measurements (three are those of functionals that match molecular beams, one of them RPBE), the mean absolute error was 0.41 eV (46% of the mean size) in rev-vdW-DF2, 0.50 (55%) in r²SCAN+rVV10, 0.35 (39%) in optB88-vdW and 0.16 (18%) in RPBE. On average rev-vdW-DF2 put the 7 from the gas 0.56 eV (77%) too low, the 5 splittings on the surface 0.29 eV (31%) too low and the 3 recombinations 0.28 eV (22%) too high. In rev-vdW-DF2, 29 differences between them of over 0.2 eV (0.87 on average) were 58% off, and 86% had the right sign. So rev-vdW-DF2 missed our pass mark (0.2 eV and 25%, with differences under 50% off and 85% right in sign). RPBE met it. Trends between faces are barely tested. No measured case had a halogen, a precursor or a large ligand, or was on Mo or a silicide.", "In all 26 whole reactions that were checked against tabulated enthalpies (of metal halides, carbonyls and RuO₄), all four methods put the way from the gaseous precursor to the film too far uphill, by a mean 1.6 to 1.9 eV a molecule (47% to 57% of the mean size). Their spread doesn't show this error, and how it's shared among the steps is unknown.", "That check is of clean faces. Among spectators only two values were checked, water's binding among O on Ru and CO's barrier to burning among O on Rh (with 0.44 of a layer, against the measured 0.5), and the mean absolute error was 0.18 eV (20% of the mean size) in rev-vdW-DF2, 0.33 (37%) in r²SCAN+rVV10, 0.18 (21%) in optB88-vdW and 0.27 (30%) in RPBE. These are too few for a pass.", "A lower arrangement may exist. A fragment that is no step's reactant has seldom had such a start.", "Of 161 random states and tops on covered faces, a search twice as long from another seed found one lower by over 0.1 eV for 29 (18%), by 1.12 eV at most, and only a higher one for 25. It found one for 1 of the 2 that had none.", "In 14 random cases with no spin in the narrower cells, VASP's r²SCAN+rVV10 gave the saddles' heights over their two ends within 0.008 eV of this program's on average (1.0% of their mean size), and 0.04 eV at worst."], "outcome": "The top is a saddle that was converged on DFT's forces, with a negative curvature along its mode. DFT relaxations from its two sides gave the structures before and after it. Those could stop at 0.05 eV/Å, so either may be a shelf and no true minimum.", "top_above_the_reactants_eV": {"covered": {"rev-vdW-DF2": 0.43, "r²SCAN+rVV10": 0.49, "optB88-vdW": 0.28, "RPBE": 0.1, "range": "0.39 eV, 120% of their mean size (0.21 eV without RPBE)"}, "clean": {"rev-vdW-DF2": 0.36, "r²SCAN+rVV10": 0.41, "optB88-vdW": 0.27, "RPBE": 0.05}}, "top_above_the_free_molecule_eV": {"covered": {"rev-vdW-DF2": -0.37, "r²SCAN+rVV10": -0.49, "optB88-vdW": -0.47, "RPBE": 1.21, "range": "1.70 eV, 268% of their mean size (0.12 eV without RPBE)", "signs": "differ, but only by RPBE's"}, "clean": {"rev-vdW-DF2": -1.65, "r²SCAN+rVV10": -1.93, "optB88-vdW": -1.68, "RPBE": -0.12}}, "rise_of_the_top_from_the_clean_face_eV": {"rev-vdW-DF2": 1.28, "r²SCAN+rVV10": 1.44, "optB88-vdW": 1.21, "RPBE": 1.33, "range": "0.23 eV, 17% of their mean size (0.23 eV without RPBE)", "signs": "agree"}, "entrance": "PET-MAD pressed the molecule through the layer onto the slab and lifted it off in several ways, and DFT relaxed only the highest point of the lowest one or two, with the height of its centre held and springs that keep its bonds from stretching far, which can raise it. A point whose layer then moved by over 0.8 Å is passed over, so the easiest way in may be lower. It lay 1.9 Å from the slab, and at 0.07 eV against the free molecule in rev-vdW-DF2. So no clear barrier over the gas was seen, but the potential may hide one further in. The layer moved by up to 0.5 Å in that relaxation, so a point further in may lie higher.", "rates": {"about": "By transition-state theory, at kT/h over the highest in free energy of the top and the two sides, with no tunnelling, diffusion or count of equivalent paths. Where two fragments meet, a constant is per site, and is to be multiplied by both coverages. The adsorbate's atoms vibrate harmonically on a rigid slab, with imaginary modes and those under 50 cm⁻¹ raised to that, which understates the entropy of what is loosely bound. They leave out the layer's own vibrations and the entropy of its arrangements. The products apart have no energy here, so no rise to them is counted.", "°C": [200, 300, 400], "forward": {"rev-vdW-DF2_zero_point_change_to_the_top_eV": 0.01, "rev-vdW-DF2_prefactor_over_the_top_at_300_°C_per_s": "3.2e+13", "log10_rate_constant_per_s": {"rev-vdW-DF2": [8.8, 9.7, 10.3], "r²SCAN+rVV10": [8.1, 9.1, 9.8], "optB88-vdW": [10.4, 11.0, 11.4], "RPBE": [12.3, 12.6, 12.8], "range": [4.2, 3.5, 3.0], "range_without_RPBE": [2.3, 1.9, 1.6]}}, "from_the_gas": {"about": "Of an ideal gas that is trapped at every collision, and then either leaves or takes this step, on 15 sites a nm². It assumes a free way to where the path begins, which may be a ready hole in the layer, so the real chance may be orders of magnitude lower.", "collisions_per_site_and_s_at_10_Pa": [6000.0, 5400.0, 5000.0], "log10_chance_per_collision_if_the_way_in_is_free": {"rev-vdW-DF2": [-2.4, -2.9, -3.3], "r²SCAN+rVV10": [-1.2, -1.9, -2.4], "optB88-vdW": [-1.4, -2.1, -2.6], "RPBE": [-19.3, -16.9, -15.2], "range": [18.1, 15.0, 12.8], "range_without_RPBE": [1.2, 1.0, 0.9]}}}, "in_rev-vdW-DF2": {"apart": {"Co(CH2CHCH2)(CO)3*": "Co to 1 Co and 1 Si; C to 1 Co (×2)"}, "along_the_path": {"before": {"eV_against_the_top_on_the_structures_mesh": -0.22, "parting_Co1–C14_Å": 2.29, "bonded": "Co to 1 Co and 1 Si; C to 1 Co"}, "top": {"eV_against_the_top_on_the_structures_mesh": 0.0, "parting_Co1–C14_Å": 3.16, "bonded": "Co to 1 Si; C to 1 Co"}, "after": {"eV_against_the_top_on_the_structures_mesh": -1.09, "parting_Co1–C14_Å": 3.86, "bonded": "Co to 1 Co and 1 Si; C to 1 Co; Co to a spectator's H"}}, "at_the_top": {"bonds_to_the_slab_Å": {"Co1–Si(s)": [2.46], "C14–Co(s)": [1.75]}, "own_bonds_Å": {"Co1–C2": 2.11, "Co1–C5": 2.04, "C2–C5": 1.41, "Co1–C7": 2.1, "C5–C7": 1.41, "Co1–C10": 1.76, "C10–O11": 1.15, "Co1–C12": 1.75, "C12–O13": 1.16, "C14–O15": 1.17}, "bader_charge_e": -0.27, "bader_charges_e": {"Co1": 0.53, "C2": -0.13, "C5": -0.06, "C7": -0.14, "C10": 0.93, "O11": -1.12, "C12": 0.92, "O13": -1.13, "C14": 0.81, "O15": -1.14}, "work_function_eV": {"the_layer_alone": 4.58, "with_it": 4.32}, "wavenumbers_cm-1": "41i 30 52 58 78 80 88 94 108 132 145 198 319 351 372 402 411 431 435 465 475 496 519 535 540 712 761 884 903 924 980 1009 1200 1221 1380 1456 1491 1908 1963 1995 3016 3057 3063 3119 3150", "to_the_nearest_spectators_Å": ["H8–H(l) 1.95", "H9–H(l) 2.31", "C14–H(l) 2.51"], "structure_Å": "Co1 0.00 0.00 2.65; C2 1.26 0.26 4.32; H3 2.25 0.36 3.88; H4 1.17 -0.43 5.16; C5 0.33 1.31 4.18; H6 -0.51 1.42 4.87; C7 0.35 2.05 2.97; H8 1.29 2.17 2.43; H9 -0.41 2.80 2.77; C10 0.22 -1.74 2.83; O11 0.34 -2.87 3.06; C12 -1.75 0.12 2.71; O13 -2.88 0.24 2.93; C14 2.88 -0.83 1.64; O15 3.55 -0.82 2.59; Si(s) -0.10 0.13 0.19; Co(s) 2.12 -0.90 0.06; H(l) 1.85 2.10 0.56; H(l) -2.00 2.51 1.12; H(l) 5.12 -0.98 0.52"}}, "notes": ["On the clean face, the Co–C distance is already 2.38 Å in the minimum before the saddle, which is past what counts as a bond.", "In RPBE the reactant lies above the free molecule at this structure, so barriers and rates from that state mean little there."], "doubts": ["Some of these results are doubtful; see the notes after them."], "notes_on_the_results": {"doubts": ["In rev-vdW-DF2 1 of 5 starts of Co(CH2CHCH2)(CO)3* didn't stay as they were. The lowest of those bonded to a spectator, or changed or pushed off one, 0.06 eV below the given state, which may be short-lived.", "Co(CH2CHCH2)(CO)3* on the clean face has a moment, but r²SCAN+rVV10 would make the whole slab a magnet. So that method ran without spin, and its energy includes rev-vdW-DF2's change with spin, of -0.00 eV.", "In rev-vdW-DF2 2 of 6 starts of Co(CH2CHCH2)(CO)3* on the clean face didn't stay as they were. The lowest of those became Co(CH2CHCH2)(CO)2* + CO*, 0.00 eV below the given state, which may be short-lived."]}, "run_times": ["a search for a fragment's layers with the learned potential PET-MAD (165 atoms): 6,448 s on 16 vCPUs (Intel Xeon).", "anneals by molecular dynamics, and relaxations with a learned potential, and not DFT (152 atoms): 93 s on one shared H100.", "relaxations with a learned potential, and not DFT (152 atoms): 2 s on one shared H100.", "rev-vdW-DF2 relaxation of a slab in our DFT code, 4 runs (152 atoms): 98 to 201 s each on 16 vCPUs (AMD EPYC).", "rev-vdW-DF2 single point on a slab in our DFT code, with a search for lower electronic states, 4 runs (152 to 167 atoms): 52 to 1,377 s each on 16 vCPUs (AMD EPYC, Intel Xeon).", "a search for a fragment's poses with the learned potential PET-MAD (143 atoms): 3,067 s on 16 vCPUs (AMD EPYC).", "a search for a step's saddles with the learned potential PET-MAD, 2 runs (143 to 167 atoms): 4,427 to 4,440 s each on 16 vCPUs (AMD EPYC, Intel Xeon).", "a search for a fragment's poses among spectators with the learned potential PET-MAD (167 atoms): 1,666 s on 16 vCPUs (AMD EPYC).", "rev-vdW-DF2 search for a saddle and its ends in our DFT code, with the learned potential PET-MAD choosing the steps (167 atoms): 2,112 s on 16 vCPUs (AMD EPYC).", "r²SCAN+rVV10 single point on a slab in our DFT code, with a search for lower electronic states, 2 runs (152 to 167 atoms): 201 to 242 s each on 16 vCPUs (AMD EPYC).", "optB88-vdW single point on a slab in our DFT code, with a search for lower electronic states, 2 runs (152 to 167 atoms): 39 to 146 s each on 16 vCPUs (AMD EPYC, Intel Xeon).", "RPBE single point on a slab in our DFT code, with a search for lower electronic states, 2 runs (152 to 167 atoms): 28 to 37 s each on 16 vCPUs (AMD EPYC).", "rev-vdW-DF2 force constants of an adsorbate by finite differences in our DFT code, 3 runs (167 atoms): 875 to 1,350 s each on 16 vCPUs (AMD EPYC, Intel Xeon)."]}